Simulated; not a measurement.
{"formula": "CuAlTe2", "space_group": "I-42d", "property": "the band gap as a Kohn–Sham gap plus an explicit derivative discontinuity", "method": {"name": "the GLLB-SC potential, starting from the crystal as relaxed in r²SCAN+rVV10", "program": "GPAW 26.7.0", "run_in": "GLLB-SC", "in_general": "Kuisma and colleagues' potential (2010) models exact exchange, and jumps when an electron is added. It runs self-consistently on the ground state's structure, in any antiferromagnetic order, without spin–orbit coupling. Against measured gaps (Tran and Blaha's list, 2017), at measured cells, ours err by 0.35 eV without bias for 29 common s–p semiconductors. They average 0.8 eV too high for 19 wide-gap insulators, and 0.9 too low for four copper(I) compounds. GPAW gives the levels and the discontinuity, and our own scripts find the band edges. Any check in JDFTx uses pseudopotentials from an atomic solver of our own, since it can't read GPAW's files."}, "values": {"band_gap_in_GLLB-SC_in_eV": 2.49, "excess_of_the_least_direct_gap_over_the_band_gap_in_GLLB-SC_in_eV": 0}, "structure": {"cell": {"a": 6.014, "c": 11.955}, "sites": [["Cu", "4a", 0, 0, 0], ["Al", "4b", 0, 0, 0.5], ["Te", "8d", 0.2408, 0.25, 0.125]], "relaxed_in": "r²SCAN+rVV10", "starting_structure": "a calculated one from the Materials Project"}, "notes_on_the_results": {"notes": ["Band gap in GLLB-SC, by GPAW, on the structure that r²SCAN+rVV10 gave: 2.49 eV, direct, at Γ.", "The Kohn–Sham levels lie 1.80 eV apart, and the derivative discontinuity raises the empty ones by 0.69 eV.", "Band gap in r²SCAN+rVV10 itself, by our DFT code in the ground state: 1.70 eV, direct, at Γ."]}, "run_times": {"this_calculation": ["GPAW, GLLB-SC ground state and band-edge search (8 atoms, 75 k-points): 1.8 min on 16 vCPUs (AMD EPYC)."]}}